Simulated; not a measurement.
{"formula": "Sr2ScAg3Sb4", "space_group": "P-4m2", "property": "relaxed structure and formation energy", "method": {"name": "r²SCAN+rVV10", "program": "dft"}, "notes": ["A learned potential took the relaxation's first steps, and DFT finished it. No distortion of lower symmetry was looked for, except any that an order of spins or orbitals brings, so the crystal may be unstable against one.", "The values with spin–orbit coupling rest on a further run, with no atom moved. All the others leave it out.", "The hull is built from a list of measured and predicted phases of these elements, in the same method. Most of those were relaxed by a learned potential and then loosely by DFT, which in a few left the potential's cell as it was.", "In our tests the cohesive energies of 22 transition metals missed by 0.4 eV per atom on average, and a compound carries its elements' errors in proportion.", "The states at the Fermi level are averaged over about 0.1 eV.", "A label such as Ag1 counts that element's sites, in the structure's order.", "Our list of phases has no other structure of this formula, so none was compared."], "structure": {"cell": {"a": 4.776, "c": 11.686}, "sites": [["Sr", "2g", 0, 0.5, 0.2735], ["Sc", "1a", 0, 0, 0], ["Ag", "1b", 0.5, 0.5, 0], ["Ag", "2g", 0, 0.5, 0.6314], ["Sb", "1c", 0.5, 0.5, 0.5], ["Sb", "1d", 0, 0, 0.5], ["Sb", "2g", 0, 0.5, 0.8622]], "relaxed_in": "r²SCAN+rVV10", "before_relaxation": {"source": "a calculated one from the Alexandria database", "space_group": "P-4m2", "cell": {"a": 4.828, "c": 11.81}, "sites": [["Sr", "2g", 0, 0.5, 0.2728], ["Sc", "1a", 0, 0, 0], ["Ag", "1b", 0.5, 0.5, 0], ["Ag", "2g", 0, 0.5, 0.6321], ["Sb", "1c", 0.5, 0.5, 0.5], ["Sb", "1d", 0, 0, 0.5], ["Sb", "2g", 0, 0.5, 0.8633]]}}, "values": {"formation_energy_eV_per_atom": -0.615, "energy_above_hull_meV_per_atom": 133, "cohesive_energy_eV_per_atom": 3.49, "band_gap_eV": 0.0, "states_at_fermi_level_per_eV_per_atom": 0.41, "unenhanced_sommerfeld_coefficient_mJ_per_K2_per_mol_of_atoms": 0.97, "density_g_per_cm3": 6.42, "volume_Å3_per_atom": 26.66, "magnetic_order": "none", "formation_energy_with_spin_orbit_eV_per_atom": -0.614, "band_gap_with_spin_orbit_eV": 0.0, "states_at_fermi_level_with_spin_orbit_per_eV_per_atom": 0.41, "dimensions_of_bonding": 3, "is_polar": false, "nearest_neighbours_Å": {"Ag–Sb": 2.7, "Sc–Sb": 2.88, "Sr–Ag": 3.56}, "neighbours": {"Sr": "6 Ag (4 at 3.56 and 2 at 3.99 Å), 8 Sb (4 at 3.56 and 4 at 3.73 Å) and 2 Sc at 3.99 Å", "Sc": "4 Sb at 2.88 Å, 4 Ag at 3.38 Å and 4 Sr at 3.99 Å", "Ag1": "4 Sb at 2.88 Å, 4 Sc at 3.38 Å and 4 Sr at 3.99 Å", "Ag2": "5 Sb (1 at 2.70 and 4 at 2.84 Å) and 4 Sr at 3.56 Å", "Sb1 and Sb2": "4 Ag at 2.84 Å, 4 Sb at 3.38 Å and 4 Sr at 3.56 Å [distorted cuboctahedron]", "Sb3": "3 Ag (1 at 2.70 and 2 at 2.88 Å), 2 Sc at 2.88 Å and 4 Sr at 3.73 Å"}, "lowest_mixture_of_other_formulas": [{"formula": "SrAgSb", "space_group": "P6_3/mmc", "share_of_atoms": 0.6, "formation_energy_eV_per_atom": -0.87, "structure_is_by_analogy": true}, {"formula": "ScSb", "space_group": "Fm-3m", "share_of_atoms": 0.2, "formation_energy_eV_per_atom": -1.13, "structure_is_from": "the Materials Project"}, {"formula": "Ag", "share_of_atoms": 0.1}, {"formula": "Sb", "share_of_atoms": 0.1}], "energy_above_that_mixture_meV_per_atom": 133}, "notes_on_the_results": {"notes": ["The formation energy is relative to fcc Sr (ferromagnetic in r²SCAN+rVV10, unlike the real metal; the moments lower that metal by about 8 meV per Sr atom), hcp Sc (ferromagnetic in r²SCAN+rVV10, unlike the real metal; the moments lower that metal by about 40 meV per Sc atom), fcc Ag and rhombohedral Sb.", "No lower state came from starting with parallel or opposed spins."], "on_the_method": {"known_error": "On compounds with a large volume per atom in our tests, it missed measured formation enthalpies by 0.06 eV per atom and volumes by 1.7% on average. Its competing phases and elements may have used any of our builds. Put on one zero, their energies agreed within 0.13 meV per atom in nine of ten, but about one magnetic run in fifty ended in another state."}}, "run_times": {"relaxation_and_ground_state": ["The learned potential PET-MAD, first guess at the structure, which DFT may not use (10 atoms): 10 s on 4 vCPUs (AMD EPYC).", "r²SCAN+rVV10 single point, 6 runs (10 atoms): from 21 s (128 k-points, light settings) to 50 s (384 k-points) on 4 vCPUs (Intel Xeon), summing to 3.5 min.", "r²SCAN+rVV10 single point, 3 runs (20 atoms, 64 k-points, spin-polarised, light settings): 29 to 43 s each on 16 vCPUs (Intel Xeon), summing to 1.8 min.", "r²SCAN+rVV10 relaxation (10 atoms, 128 k-points, 6 steps): 17 s on 16 vCPUs (Intel Xeon).", "r²SCAN+rVV10 single point with band energies (10 atoms, 192 k-points, bands at 104 k-points): 23 s on 16 vCPUs (Intel Xeon).", "r²SCAN+rVV10 single point with density of states (10 atoms, 72 k-points, 576-point k-mesh for the density of states): 16 s on 16 vCPUs (Intel Xeon).", "r²SCAN+rVV10+SOC single point with density of states (10 atoms, 72 k-points, 576-point k-mesh for the density of states): 21 s on 16 vCPUs (AMD EPYC).", "Together these used 63 vCPU-minutes."]}}